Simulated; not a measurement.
{"formula": "LaTe3", "space_group": "Cmcm", "property": "relaxed structure and ground state", "method": {"name": "optB88-vdW", "program": "VASP 6.6.1", "in_general": "The crystal is relaxed with density functional theory in VASP, a plane-wave PAW code, using optB88-vdW, a nonlocal van der Waals functional, with spin. DFT starts from a learned potential's guess (PET-MAD or PET-OMat) where that lies near the starting structure, and from the starting structure too where the guess goes far. A few collinear magnetic orders are tried wherever a moment survives, and the relaxation keeps the starting symmetry unless such an order lowers it. All this is at 0 K, for perfectly ordered crystals, without zero-point energy, spin–orbit coupling or a Hubbard U. VASP gives the energies, forces and stresses, and our own optimiser moves the atoms and the cell, with the stress corrected for the finite cutoff."}, "values": {"volume_Å3_per_atom": 32.9, "density_g_per_cm3": 6.58, "formation_energy_eV_per_atom": -1.11, "band_gap_eV": 0.0, "magnetic_order": "none"}, "structure": {"cell": {"a": 4.443, "b": 26.663, "c": 4.444}, "sites": [["La", "4c", 0, 0.1695, 0.25], ["Te", "4c", 0, 0.2956, 0.25], ["Te", "4c", 0, 0.5711, 0.25], ["Te", "4c", 0, 0.9291, 0.25]], "relaxed_in": "optB88-vdW", "starting_structure": "a calculated one from the Materials Project", "before_relaxation": {"space_group": "Cmcm", "cell": {"a": 4.428, "b": 27.172, "c": 4.431}, "sites": [["La", "4c", 0, 0.1705, 0.25], ["Te", "4c", 0, 0.295, 0.25], ["Te", "4c", 0, 0.5734, 0.25], ["Te", "4c", 0, 0.9265, 0.25]]}}, "notes_on_the_results": {"notes": ["Relaxed LaTe₃: space group Cmcm, 8 atoms in the primitive cell, 32.90 Å³ per atom, 6.58 g/cm³", "Neighbours: La has 9 Te (4 at 3.28, 1 at 3.36 and 4 at 3.44 Å). Te1 has 5 La (4 at 3.28 and 1 at 3.36 Å). Te2 has 4 Te at 3.14 Å and 2 La at 3.44 Å. Te3 has 4 Te at 3.14 Å and 2 La at 3.44 Å.", "The strongest bonds, judged by their lengths, form layers, and the shortest contact between those is Te–Te at 4.39 Å.", "Formation energy: −1.110 eV per atom, from double hcp La (space group P6_3/mmc) and trigonal Te (space group P3_121).", "Magnetism: no moments. No lower state came from starting with parallel spins.", "Band gap (optB88-vdW): none, so it is a metal. The density of states at the Fermi level, averaged over about 0.1 eV, is 0.25 per eV per atom."]}, "run_times": {"this_calculation": ["VASP, optB88-vdW single point, 3 runs (8 atoms, light settings): from 50 s (20 k-points, spin-polarised) to 1.8 min (96 k-points, spin-polarised) on 16 vCPUs (Intel Xeon), summing to 3.7 min.", "The learned potential PET-OMat, finite-difference Hessian to precondition DFT's relaxation, 2 runs (8 atoms): 7 to 8 s each on 4 vCPUs (Intel Xeon).", "VASP, optB88-vdW relaxation, 2 runs (8 atoms): 5.9 min (96 k-points, 5 steps) and 7.8 min (243 k-points, 4 steps) on 16 vCPUs.", "VASP, optB88-vdW single point with band energies (8 atoms, 243 k-points, bands at 96 k-points): 3.2 min on 16 vCPUs (Intel Xeon).", "Together these used 5.5 vCPU-hours."]}}